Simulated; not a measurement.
{"material": "amorphous Zr₀.₇Er₀.₃O₁.₈₅ on 4H-SiC", "family": "amorphous insulators on GaN and silicon carbide", "design": {"channel": "4H-SiC", "host": "Zr", "guest": "Er", "share": 0.3, "nitrogen": 0}, "what": "one cell of amorphous Zr₀.₇Er₀.₃O₁.₈₅", "formula": "Er10Zr24O63", "method": "Quenched from the melt with the learned potential PET-MAD, which also gave the vibrations, and relaxed with its cell in r²SCAN (our DFT code). The gap with vibrations is from one snapshot, so its difference from the gap at rest is noisy. A gap is at Γ. It passes over one filled level for every 20 anions, and up to as many empty ones that are spread over fewer than ten atoms. The optical permittivity is from r²SCAN in VASP.", "check_against_measurements": {"summary": "Barriers for holes were compared with 18 photoemission values from three groups, mostly of simple oxides on GaN. A change of insulator within one group's values was 0.63 eV off, against 1.03 eV for predicting no change, but among the metal oxides alone it was hardly better than predicting no change. Barriers for electrons failed the same check (1.6 eV off, no better than no change), and oxynitrides, the interface's own dipole and the other properties are unchecked.", "properties": {"barrier for holes": {"bar": "missed, with an error in a change of 0.63 eV, where 0.5 was allowed and predicting no change gives 1.03", "least_change_taken_as_resolved": "0.65 eV"}}, "failed": {"barrier for electrons": "an error in a change of 1.63 eV, against a bar of 0.50 and 1.60 for predicting no change"}}, "known_limit": "Against 12 measured cases on GaN and SiC, ten of this method's conduction edges were within about 0.8 eV, as often high as low. MgO's was about 3 eV too low, and that of an oxide of Al and Ti 1.5 eV too high. So a change in the barrier for electrons between insulators was no better than predicting none. Where our DFT code holds a lanthanide's 4f shell in the core, it uses pslibrary's PAW files with an added f projector. That projector was set by agreement with VASP, so a repeat in VASP isn't wholly independent.", "caveats": ["The learned potential treated Er as Y. DFT has Er with its 4f shell in the core, so the edges leave out any 4f levels.", "By our own rule, a cell is partly crystallised if its cations' strongest Bragg peak is over half a perfect crystal's. Glassy ones have 0.15 to 0.4 of it, and some lie between.", "The hybrid's gaps of these glasses can miss those of real films by about 2 eV either way. Silica's is 9.9 eV against a measured 8.9 (Afanas'ev and Stesmans, 2000), and MgO's barriers on GaN are 2.3 eV for holes and 0.1 for electrons, against a measured 1.2 and 2.8 (Supardan and colleagues, 2019)."], "quench_ps": 13.8, "partly_crystallised": false, "density_g_cm3": 6.204, "optical_permittivity_zz": 4.274, "gap_ev": {"r2scan": 4.329, "hse06": 5.41, "dielectric_dependent_pbe0": 6.026, "dielectric_dependent_pbe0_with_vibrations": 5.952}, "cations": {"Er": {"anions_around": 6.7, "median_bond_angstrom": 2.284}, "Zr": {"anions_around": 6.375, "median_bond_angstrom": 2.132}}, "largest_force_left_ev_angstrom": 0.051, "structure_from_learned_potential": {"lattice_angstrom": [[10.946, 0.0, 0.0], [0.0, 10.946, 0.0], [0.0, 0.0, 10.946]], "sites_fractional": [["O", 0.6556, 0.4257, 0.5086], ["Er", 0.07, 0.8445, 0.0134], ["O", 0.5445, 0.4958, 0.9839], ["O", 0.4549, 0.1571, 0.4147], ["Zr", 0.7208, 0.5501, 0.6446], ["O", 0.9515, 0.3499, 0.4203], ["O", 0.7341, 0.0509, 0.1886], ["Zr", 0.2057, 0.6461, 0.2665], ["O", 0.4349, 0.8848, 0.6663], ["O", 0.543, 0.6309, 0.2071], ["O", 0.3068, 0.2828, 0.9984], ["O", 0.9065, 0.9362, 0.9168], ["O", 0.7115, 0.7286, 0.695], ["O", 0.6774, 0.022, 0.903], ["Er", 0.2698, 0.063, 0.3359], ["Zr", 0.4229, 0.1857, 0.8731], ["O", 0.7236, 0.7782, 0.9216], ["O", 0.3074, 0.6137, 0.7035], ["Zr", 0.3626, 0.9146, 0.0587], ["O", 0.3746, 0.9187, 0.438], ["O", 0.3931, 0.4283, 0.4807], ["O", 0.0817, 0.4977, 0.7884], ["Zr", 0.7297, 0.8222, 0.5186], ["Zr", 0.8629, 0.8022, 0.7958], ["Zr", 0.7867, 0.2876, 0.5027], ["O", 0.3574, 0.6663, 0.3699], ["O", 0.061, 0.6982, 0.1489], ["O", 0.0633, 0.7185, 0.3873], ["O", 0.595, 0.2509, 0.8005], ["O", 0.5712, 0.7091, 0.4782], ["O", 0.5364, 0.2551, 0.0372], ["O", 0.8745, 0.4433, 0.6112], ["Zr", 0.2007, 0.3585, 0.8363], ["Er", 0.4936, 0.8197, 0.2965], ["O", 0.0093, 0.6682, 0.6198], ["O", 0.7761, 0.4086, 0.0939], ["Zr", 0.9009, 0.0436, 0.2907], ["O", 0.4249, 0.0168, 0.1978], ["O", 0.2924, 0.5068, 0.9427], ["Zr", 0.9116, 0.7297, 0.254], ["Zr", 0.2728, 0.3644, 0.3584], ["O", 0.8721, 0.2152, 0.6667], ["O", 0.6478, 0.1827, 0.5764], ["O", 0.8667, 0.8649, 0.3864], ["O", 0.9933, 0.7119, 0.8739], ["Zr", 0.6113, 0.6757, 0.0481], ["Zr", 0.427, 0.5553, 0.8281], ["O", 0.762, 0.7455, 0.1478], ["O", 0.3074, 0.7767, 0.1646], ["O", 0.816, 0.2407, 0.8888], ["Zr", 0.6833, 0.3542, 0.9488], ["Er", 0.2601, 0.9775, 0.7391], ["Zr", 0.0495, 0.1811, 0.5498], ["O", 0.6232, 0.9377, 0.414], ["O", 0.2027, 0.2218, 0.4602], ["Zr", 0.8785, 0.358, 0.2349], ["O", 0.7349, 0.2807, 0.3159], ["Er", 0.563, 0.1757, 0.238], ["Zr", 0.7619, 0.9272, 0.0498], ["O", 0.4677, 0.3672, 0.2544], ["Er", 0.1375, 0.1855, 0.0646], ["O", 0.19, 0.8105, 0.6163], ["Zr", 0.1362, 0.6728, 0.7546], ["Er", 0.369, 0.7359, 0.5541], ["O", 0.2465, 0.2314, 0.226], ["Zr", 0.3991, 0.412, 0.0867], ["Er", 0.4913, 0.3175, 0.611], ["O", 0.7736, 0.4722, 0.8199], ["Er", 0.5337, 0.5268, 0.3765], ["Zr", 0.5077, 0.025, 0.5397], ["Zr", 0.04, 0.8649, 0.5175], ["O", 0.2651, 0.4858, 0.1972], ["O", 0.8855, 0.1238, 0.4547], ["O", 0.9097, 0.5408, 0.2867], ["O", 0.9696, 0.1976, 0.1947], ["Zr", 0.9322, 0.3591, 0.7883], ["O", 0.5572, 0.854, 0.0863], ["O", 0.481, 0.7133, 0.9073], ["Zr", 0.7253, 0.1274, 0.7527], ["O", 0.9307, 0.9106, 0.1551], ["O", 0.8087, 0.6447, 0.4844], ["O", 0.5513, 0.5082, 0.7003], ["O", 0.2112, 0.8273, 0.8696], ["Er", 0.5655, 0.8734, 0.8165], ["O", 0.0775, 0.9924, 0.3738], ["O", 0.1953, 0.9959, 0.0826], ["O", 0.1505, 0.5, 0.4028], ["O", 0.3803, 0.3557, 0.7777], ["O", 0.0991, 0.0247, 0.62], ["O", 0.0486, 0.3151, 0.9378], ["O", 0.4209, 0.1265, 0.6803], ["Zr", 0.9781, 0.5425, 0.4744], ["O", 0.4183, 0.9986, 0.9002], ["O", 0.2335, 0.1545, 0.8417], ["O", 0.0896, 0.2961, 0.6865], ["O", 0.8905, 0.8825, 0.6279], ["O", 0.6642, 0.9657, 0.6588]]}, "structure_after_r2scan": {"lattice_angstrom": [[10.971, -0.112, -0.148], [-0.112, 10.847, 0.034], [-0.148, 0.034, 10.957]], "sites_fractional": [["O", 0.6519, 0.4167, 0.5105], ["Er", 0.0576, 0.8556, 0.9983], ["O", 0.5474, 0.4971, 0.9844], ["O", 0.4595, 0.156, 0.4231], ["Zr", 0.7218, 0.5435, 0.6459], ["O", 0.9505, 0.3483, 0.4232], ["O", 0.7328, 0.0525, 0.1957], ["Zr", 0.2056, 0.645, 0.2586], ["O", 0.4401, 0.8798, 0.6667], ["O", 0.541, 0.6316, 0.2108], ["O", 0.3054, 0.2728, 0.0009], ["O", 0.8931, 0.9581, 0.9117], ["O", 0.7142, 0.7222, 0.6868], ["O", 0.66, 0.0354, 0.9175], ["Er", 0.2762, 0.0665, 0.3508], ["Zr", 0.4246, 0.1847, 0.8724], ["O", 0.7134, 0.7887, 0.9198], ["O", 0.3028, 0.6142, 0.7051], ["Zr", 0.357, 0.9224, 0.0663], ["O", 0.3787, 0.9145, 0.4402], ["O", 0.395, 0.4285, 0.4828], ["O", 0.0785, 0.5016, 0.8057], ["Zr", 0.7354, 0.8096, 0.5103], ["Zr", 0.844, 0.8257, 0.7881], ["Zr", 0.7866, 0.2822, 0.5069], ["O", 0.3552, 0.6643, 0.3698], ["O", 0.0639, 0.7077, 0.134], ["O", 0.0674, 0.7204, 0.3751], ["O", 0.5957, 0.2555, 0.8016], ["O", 0.5675, 0.7053, 0.4749], ["O", 0.5361, 0.2569, 0.0411], ["O", 0.8747, 0.4401, 0.6114], ["Zr", 0.2027, 0.3528, 0.8373], ["Er", 0.488, 0.817, 0.3001], ["O", 0.0251, 0.6592, 0.6034], ["O", 0.7759, 0.4101, 0.0969], ["Zr", 0.903, 0.0417, 0.2923], ["O", 0.4209, 0.0219, 0.2072], ["O", 0.2998, 0.4996, 0.9426], ["Zr", 0.9183, 0.732, 0.2409], ["Zr", 0.272, 0.3668, 0.359], ["O", 0.8755, 0.2111, 0.673], ["O", 0.6503, 0.1761, 0.5848], ["O", 0.8689, 0.8601, 0.3768], ["O", 0.9787, 0.731, 0.8525], ["Zr", 0.6053, 0.6802, 0.0513], ["Zr", 0.4284, 0.5522, 0.8239], ["O", 0.762, 0.7461, 0.1425], ["O", 0.3125, 0.7783, 0.1676], ["O", 0.8172, 0.2452, 0.8956], ["Zr", 0.6834, 0.3579, 0.9497], ["Er", 0.2644, 0.9748, 0.7356], ["Zr", 0.0518, 0.1832, 0.5539], ["O", 0.6265, 0.9343, 0.4202], ["O", 0.2057, 0.2226, 0.4654], ["Zr", 0.8768, 0.3561, 0.2376], ["O", 0.7328, 0.2787, 0.3199], ["Er", 0.5614, 0.1788, 0.2431], ["Zr", 0.7539, 0.9354, 0.0522], ["O", 0.4697, 0.3651, 0.2578], ["Er", 0.1344, 0.1854, 0.0756], ["O", 0.1974, 0.8137, 0.6111], ["Zr", 0.1316, 0.6747, 0.7546], ["Er", 0.3683, 0.7323, 0.5542], ["O", 0.2471, 0.2267, 0.2324], ["Zr", 0.402, 0.4084, 0.0864], ["Er", 0.4926, 0.3122, 0.6117], ["O", 0.7766, 0.4722, 0.8202], ["Er", 0.5334, 0.5254, 0.3798], ["Zr", 0.5167, 0.0194, 0.545], ["Zr", 0.0463, 0.8615, 0.5114], ["O", 0.2681, 0.484, 0.1933], ["O", 0.8885, 0.1211, 0.4566], ["O", 0.9133, 0.5418, 0.2795], ["O", 0.9713, 0.1999, 0.1981], ["Zr", 0.9343, 0.3618, 0.7914], ["O", 0.5528, 0.8587, 0.0907], ["O", 0.4781, 0.7128, 0.9052], ["Zr", 0.7275, 0.1293, 0.7651], ["O", 0.9303, 0.9173, 0.1476], ["O", 0.8049, 0.6352, 0.4784], ["O", 0.5505, 0.5059, 0.6982], ["O", 0.2017, 0.8287, 0.8642], ["Er", 0.5547, 0.8804, 0.8275], ["O", 0.0829, 0.9929, 0.3718], ["O", 0.1882, 0.9972, 0.0711], ["O", 0.1482, 0.4978, 0.3927], ["O", 0.3822, 0.3535, 0.7758], ["O", 0.1013, 0.0242, 0.6201], ["O", 0.0539, 0.3022, 0.9356], ["O", 0.4296, 0.1192, 0.6829], ["Zr", 0.9783, 0.5396, 0.4678], ["O", 0.4086, 0.9949, 0.9016], ["O", 0.2399, 0.1555, 0.8243], ["O", 0.0904, 0.3076, 0.6843], ["O", 0.8956, 0.8716, 0.6147], ["O", 0.6795, 0.9586, 0.6837]]}, "run_times": ["r²SCAN and HSE06 on the channel's crystal in our DFT code (8 atoms): 8 s on 16 vCPUs (Intel Xeon).", "melt, quench and vibrations of the glass with PET-MAD, 6 runs (97 atoms): 1,962 to 2,021 s each on 4 vCPUs (AMD EPYC).", "r²SCAN relaxation of the glass in our DFT code, 6 runs (97 atoms): 93 to 653 s each on 16 vCPUs (AMD EPYC, Intel Xeon).", "levels of the glass in our DFT code, once with HSE06 and twice with dielectric-dependent PBE0, 6 runs (97 atoms): 244 to 417 s each on 16 vCPUs (AMD EPYC, Intel Xeon).", "melt and quench of the insulator on the channel with PET-MAD, 10 runs (274 atoms): 633 to 9,001 s each on 16 vCPUs (AMD EPYC, Intel Xeon).", "r²SCAN relaxation of the stack in our DFT code, 10 runs (370 atoms): 206 to 594 s each on 16 vCPUs (AMD EPYC, Intel Xeon)."]}